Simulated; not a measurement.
{"formula": "BaSn2Bi", "space_group": "Cmcm", "property": "optical response and colour of a metal", "method": {"name": "r²SCAN+rVV10", "program": "dft", "known_error": "In our tests on 21 metals, its reflectance near 633 nm missed the measured one by 4 percentage points in the median, but by 19 to 28 in copper, TiN and AuAl₂, and in an earlier test by 38 in VN."}, "notes": ["The spectrum is that of independent particles, without local fields or spin–orbit coupling. The free electrons' damping isn't calculated, but taken as 0.1 eV. The transitions between bands are smeared by 0.1 eV, and their lifetimes, which would smooth peaks and dips, are left out.", "A reflectance is a flat surface's at normal incidence, and the colour is that of its mirror reflection in daylight. They and ε are means over polarisations. The film is free-standing and has that mean ε, and the sunlight is AM1.5G. The sphere is far smaller than the wavelength, and a value for a range is a mean over photon energy. The dip is the lowest clear local minimum from 390 to 750 nm, and its place is only rough.", "The lowest plasmon is taken as the first energy at which ε₁ rises through zero with an ε₂ under 2, or under 5 if that zero is sharp. The strongest peak of energy loss can lie far higher. Over 8 eV ε₁ often grazes zero, so the plasmon can be many eV wide, and another zero could have counted. Its energy hasn't been tested against measurement."], "structure": {"cell": {"a": 5.425, "b": 13.043, "c": 7.77}, "sites": [["Ba", "4c", 0, 0.1283, 0.25], ["Sn", "8f", 0, 0.3956, 0.0593], ["Bi", "4c", 0, 0.8453, 0.25]], "relaxed_in": "r²SCAN+rVV10", "starting_structure": "a calculated one from the Alexandria database"}, "values": {"unscreened_plasma_energy_of_free_electrons_eV": 3.48, "least_unscreened_plasma_energy_over_polarisations_eV": 2.43, "polarisation_of_plasmon_and_onset": "along a", "lowest_plasmon_eV": 11.08, "interband_onset_eV": null, "reflectance_percent": {"450 nm": 54, "550 nm": 55, "633 nm": 55, "650 nm": 54}, "permittivity_at_633_nm": {"ε1": 2.3, "ε2": 22}, "dip_in_reflectance": {"wavelength_nm": 690, "reflectance_percent": 53}, "interband_ε2": {"0.5 eV": 27, "0.75 eV": 36, "1 eV": 37, "1.25 eV": 29, "1.5 eV": 22, "2 eV": 22, "3 eV": 15, "5 eV": 5.6}, "colour_CIELAB": {"L*": 79, "a*": -1, "b*": 0, "C*": 1}, "sunlight_absorbed_by_an_opaque_piece_percent": 44, "daylight_through_a_10_nm_film_percent": 21, "width_of_hyperbolic_range_eV": 0.0, "absorption_of_a_small_sphere_in_water_um2_per_um3": {"400 to 700 nm": 13, "700 to 1350 nm": 4.7}, "mean_interband_ε2_from_800_to_2500_nm": 31}, "ground_state": {"method": "r²SCAN+rVV10", "program": "dft", "energy_above_hull_meV_per_atom": 62, "magnetic_order": "none"}, "notes_on_the_results": {"notes": ["The free electrons' plasma energy is 3.48 eV (4.6 along a, 3.0 along b and 2.4 along c). The plasmon is given for light polarised along a, where the crystal conducts best. That polarisation's ε₁ first rises through zero at 0.59 eV, but with an ε₂ of 61 that is too damped to count as a plasmon. The lowest zero that is sharp, or has little loss, is the plasmon at 11.08 eV.", "Up to 8 eV, the mean ε₂ of the transitions between bands has a local peak of 40 at 0.9 eV. For light polarised along a, the ε₂ of the transitions between bands is already over 1 at 0.3 eV, the lowest energy that is looked at, so no onset is given. A clear window, in which it stays under 1 just above the plasmon, is looked for only where the plasmon lies under 5 eV.", "At 633 nm, by axis, ε is −12 + 27i along a, 5.7 + 16i along b and 13 + 23i along c. Depending on the polarisation, it reflects 67% along a, 45% along b and 51% along c, a contrast of 22 points.", "The absorption of a small sphere of it in water has no strong, clear peak between 0.5 and 5 eV, but rises to 91 μm² per μm³ by 5 eV. The sphere's plasmon needs ε₁ near −3.5 and a small ε₂.", "From 0.90 eV to 3.53 eV, ε₁ is negative for one polarisation and positive for another, and that is the widest of several such stretches. But to count as hyperbolic it has to be larger in size than ε₂ in both, and no such range is 0.05 eV wide. Within that stretch it comes nearest at 2.02 eV, where ε is −12 + 25i along a, 5.2 + 16i along b and 12 + 25i along c.", "The remaining notes are on the crystal's structure and ground state.", "Another structure of this formula, one from the Materials Project in space group Cm, lies 28 meV per atom below the crystal."]}, "run_times": {"this_property": ["r²SCAN+rVV10 single point with independent-particle optics (8 atoms, 240 k-points, 60-point k-mesh for the optics, 139 bands, k·p interpolation between the k-points): 3.2 min on 4 vCPUs (Intel Xeon)."]}}